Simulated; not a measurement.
{"formula": "SrMgZn10", "space_group": "Pmmm", "property": "orbital make-up of the electronic states", "method": {"name": "r²SCAN, with Löwdin's projections of the states", "program": "our DFT code", "known_error": "In our tests on 61 crystals, our DFT code and VASP agreed within 0.05 eV on a centre and 1 point on a share nine times in ten, but another choice of orbitals often changes a share by 10 to 60% of itself, and typically moves a centre by 0.1 eV, or by 0.3 for an early metal's d and 0.7 for a metal's p."}, "notes": ["Our DFT code projects the states on free atoms' orbitals, made orthogonal by Löwdin's method, and our own script averages over energy, so counts and shares are approximate.", "A shell's centre is the mean energy of the middle 80% of its filled states, over all its element's atoms, and its marks are the means around their 10% and 90% points. Its count includes its share of the bonds, so a formally empty shell has one too.", "In our tests against measurement (in arXiv:1505.05245 and arXiv:2007.11150), r²SCAN put the d states of Zn and Cd 1.6 to 3.2 eV too high.", "Energies are from the Fermi level, and states are counted down to −17 eV. A shell may have gaps between its marks, so its centre is a mean and needn't be a level. Weight in a distant band can pull a mark far out, and the centre too.", "Densities of states are of both spins, and are converged to about 5%, except beside narrow peaks and in dips. Those at the Fermi level are averaged over about 0.1 eV, so beside a steep edge they take in its tail.", "The empty d shell of Sr is projected on for the shares, and not for the counts.", "The d shell of Sr is wide enough to take in part of the neighbours' states, so its weight at the Fermi level can be too high."], "caution": "Some of these results are doubtful; see the notes after them.", "values": {"filled_shells": {"Zn 3d": {"electrons_per_atom": 10.0, "centre_eV": -7.75, "lower_mark_eV": -8.4, "upper_mark_eV": -7.2}}, "states_at_the_fermi_level_per_eV_per_atom": 0.27, "mean_states_per_eV_per_atom_in_ranges_from_the_fermi_level": {"−1.5 to 0 eV": 0.32, "−0.3 to 0 eV": 0.34, "0 to 0.3 eV": 0.25, "0 to 1.5 eV": 0.26}, "shares_at_the_fermi_level_percent": {"Sr 4d": 24, "Zn 3d": 2, "the rest": 74}, "states_at_the_fermi_level_per_eV_per_atom_of_its_element": {"Sr 4d": 0.8, "Zn 3d": 0.007}}, "structure": {"cell": {"a": 4.236, "b": 5.217, "c": 9.279}, "sites": [["Sr", "1a", 0, 0, 0], ["Mg", "1g", 0, 0.5, 0.5], ["Zn", "1d", 0.5, 0, 0.5], ["Zn", "1f", 0.5, 0.5, 0], ["Zn", "2q", 0, 0, 0.3485], ["Zn", "2r", 0, 0.5, 0.1932], ["Zn", "4v", 0.5, 0.2479, 0.25]], "relaxed_in": "r²SCAN", "starting_structure": "a calculated one from the Alexandria database"}, "ground_state": {"method": "r²SCAN", "program": "our DFT code", "energy_above_hull_meV_per_atom": 87, "magnetic_order": "none"}, "notes_on_the_results": {"notes": ["Within 1.5 eV of the Fermi level the density of states, per eV and atom and averaged over about 0.1 eV, is highest (0.37) at −0.30 eV. Within 1.5 eV of the Fermi level it is lowest (0.23) at +0.90 eV.", "The rest of the states lies in shells that aren't named, such as most elements' outer s, or in no orbital, as between the atoms. At the Fermi level it is so large that the named shells are a poor description. Most metals' empty p shells aren't projected on, so their neighbours' counts and shares take in part of that weight."]}, "run_times": {"this_property": ["Our DFT code, r²SCAN single point with density of states, 2 runs (12 atoms, 252 k-points, 1,456-point k-mesh for the density of states): 26 to 27 s each on 16 vCPUs (AMD EPYC).", "Of these, the runs added for the analysis of the shells (methods run: r²SCAN) used 7.2 vCPU-minutes.", "Of these, the runs added for the analysis of the Fermi level (methods run: r²SCAN) used 6.9 vCPU-minutes.", "A calculation may also rest on runs that weren't added for it."]}}